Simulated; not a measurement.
{"material": "amorphous Hf₀.₉Sc₀.₁O₁.₉₅ on AlGaAs₂", "family": "amorphous insulators on silicon, germanium and other cubic channels", "design": {"channel": "AlGaAs2", "host": "Hf", "guest": "Sc", "share": 0.1, "nitrogen": 0}, "what": "one cell of amorphous Hf₀.₉Sc₀.₁O₁.₉₅", "formula": "Hf32Sc4O70", "method": "Quenched from the melt with the learned potential PET-MAD, which also gave the vibrations, and relaxed with its cell in r²SCAN (our DFT code). The gap with vibrations is from one snapshot, so its difference from the gap at rest is noisy. A gap is at Γ. It passes over one filled level for every 20 anions, and up to as many empty ones that are spread over fewer than ten atoms. The optical permittivity is from r²SCAN in VASP.", "check_against_measurements": {"summary": "This method failed its check, against internal photoemission from one group on 12 channels and photoemission from seven groups on silicon. Between channels, a change in the insulator's conduction edge over the channel's valence edge was 0.68 eV off (root mean square), where 0.5 was allowed and predicting no change gives 0.70. A change of insulator was 0.69 eV off for electrons, against 0.64, and 0.87 for holes, against 0.92. Without silica, both were about twice as far off as predicting no change. Against internal photoemission, the conduction edges of insulators other than silica lay 0.5 eV too low on silicon, on average, and 0.5 eV too high on germanium. Barriers for holes were 0.7 eV too high on average, and Al₂O₃'s and HfO₂'s on silicon 0.9 to 2.3 eV too high. Nine of the alloy channels weren't compared, SiGe among them. The channel's gap, which the barrier for electrons subtracts, is unchecked, as are the density, the permittivity and the bonds.", "properties": {}}, "caveats": ["By our own rule, a cell is partly crystallised if its cations' strongest Bragg peak is over half a perfect crystal's. Glassy ones have 0.15 to 0.4 of it, and some lie between.", "The hybrid's gaps of these glasses can miss those of real films by about 2 eV either way. Silica's is 9.9 eV against a measured 8.9 (Afanas'ev and Stesmans, 2000)."], "quench_ps": 13.8, "partly_crystallised": false, "density_g_cm3": 8.14, "optical_permittivity_zz": 3.885, "gap_ev": {"r2scan": 4.437, "hse06": 5.516, "dielectric_dependent_pbe0": 6.347, "dielectric_dependent_pbe0_with_vibrations": 5.912}, "cations": {"Hf": {"anions_around": 6.188, "median_bond_angstrom": 2.097}, "Sc": {"anions_around": 6.0, "median_bond_angstrom": 2.133}}, "largest_force_left_ev_angstrom": 0.046, "structure_from_learned_potential": {"lattice_angstrom": [[11.265, 0.0, 0.0], [0.0, 11.265, 0.0], [0.0, 0.0, 11.265]], "sites_fractional": [["O", 0.1221, 0.2028, 0.2932], ["O", 0.9022, 0.5062, 0.603], ["O", 0.4229, 0.855, 0.0325], ["O", 0.1512, 0.8962, 0.6725], ["O", 0.1936, 0.0255, 0.1147], ["O", 0.6271, 0.7506, 0.4545], ["Sc", 0.7222, 0.083, 0.5367], ["Sc", 0.5426, 0.8417, 0.5934], ["Hf", 0.1183, 0.0748, 0.7235], ["O", 0.9696, 0.275, 0.5074], ["Hf", 0.0342, 0.89, 0.5224], ["O", 0.6354, 0.755, 0.0429], ["O", 0.0796, 0.8109, 0.2019], ["Hf", 0.4807, 0.2719, 0.5414], ["Hf", 0.8426, 0.0883, 0.862], ["O", 0.1043, 0.0697, 0.5285], ["Hf", 0.3712, 0.4564, 0.9334], ["O", 0.6237, 0.0292, 0.0951], ["O", 0.8022, 0.6639, 0.3178], ["O", 0.3257, 0.0377, 0.3163], ["Hf", 0.2346, 0.8952, 0.236], ["Hf", 0.7758, 0.8327, 0.4037], ["Hf", 0.7267, 0.6453, 0.1623], ["O", 0.3902, 0.8843, 0.5351], ["O", 0.6864, 0.2477, 0.1757], ["O", 0.9397, 0.9884, 0.0031], ["Hf", 0.9331, 0.8653, 0.1286], ["O", 0.3907, 0.4932, 0.7577], ["O", 0.5238, 0.8999, 0.7844], ["O", 0.9884, 0.4252, 0.0332], ["Hf", 0.0524, 0.6012, 0.9912], ["O", 0.5022, 0.2415, 0.7217], ["O", 0.1568, 0.0796, 0.8946], ["O", 0.1132, 0.5662, 0.1623], ["Sc", 0.746, 0.0531, 0.2376], ["O", 0.2901, 0.2884, 0.8945], ["Hf", 0.1016, 0.7493, 0.762], ["O", 0.3276, 0.1973, 0.4792], ["O", 0.4979, 0.2729, 0.3463], ["Hf", 0.8414, 0.5332, 0.7601], ["O", 0.8029, 0.1774, 0.3665], ["O", 0.2461, 0.3922, 0.2739], ["O", 0.9525, 0.7816, 0.4095], ["Hf", 0.1026, 0.3316, 0.8947], ["Hf", 0.8129, 0.8275, 0.7436], ["Hf", 0.6534, 0.3057, 0.8034], ["Hf", 0.2899, 0.1391, 0.9942], ["O", 0.4906, 0.6635, 0.6123], ["O", 0.6624, 0.4609, 0.7191], ["O", 0.7326, 0.8921, 0.6029], ["Hf", 0.4583, 0.69, 0.0903], ["O", 0.6552, 0.2536, 0.5185], ["Hf", 0.5742, 0.9087, 0.967], ["Hf", 0.0404, 0.3926, 0.6137], ["O", 0.3951, 0.203, 0.1333], ["O", 0.2034, 0.6486, 0.6755], ["O", 0.3729, 0.5952, 0.4146], ["O", 0.1418, 0.6238, 0.3828], ["O", 0.5467, 0.0538, 0.5876], ["O", 0.7454, 0.4809, 0.1143], ["O", 0.957, 0.7796, 0.6482], ["O", 0.671, 0.4761, 0.385], ["Hf", 0.5505, 0.593, 0.4289], ["Hf", 0.5604, 0.1975, 0.0584], ["O", 0.4859, 0.6055, 0.9299], ["O", 0.7174, 0.2025, 0.9536], ["O", 0.1538, 0.2564, 0.0656], ["O", 0.4739, 0.4421, 0.5351], ["O", 0.5307, 0.3412, 0.9471], ["O", 0.7971, 0.4021, 0.8796], ["Hf", 0.2697, 0.576, 0.2712], ["Sc", 0.5508, 0.5921, 0.7621], ["O", 0.9407, 0.6702, 0.8462], ["O", 0.7806, 0.8671, 0.2182], ["O", 0.2023, 0.4277, 0.5627], ["O", 0.9462, 0.0276, 0.2297], ["O", 0.3614, 0.5349, 0.105], ["O", 0.7188, 0.6817, 0.7576], ["Hf", 0.9821, 0.1462, 0.3976], ["O", 0.5583, 0.6395, 0.2375], ["O", 0.955, 0.2111, 0.9422], ["Hf", 0.9919, 0.6359, 0.2977], ["O", 0.2993, 0.0751, 0.6812], ["Hf", 0.2874, 0.0131, 0.4948], ["O", 0.8955, 0.995, 0.4762], ["O", 0.9102, 0.6832, 0.1026], ["O", 0.3246, 0.7444, 0.2143], ["O", 0.6775, 0.9871, 0.3827], ["O", 0.7486, 0.1655, 0.7284], ["Hf", 0.3232, 0.5474, 0.5957], ["Hf", 0.0328, 0.1198, 0.0933], ["Hf", 0.3182, 0.2255, 0.3008], ["Hf", 0.072, 0.3759, 0.2034], ["O", 0.7474, 0.9332, 0.8766], ["Hf", 0.8232, 0.3394, 0.0471], ["O", 0.4608, 0.0876, 0.9291], ["O", 0.9475, 0.0043, 0.7456], ["O", 0.143, 0.7396, 0.9335], ["O", 0.0113, 0.451, 0.792], ["O", 0.1906, 0.4908, 0.9349], ["O", 0.9637, 0.4611, 0.3077], ["Hf", 0.4609, 0.064, 0.7404], ["O", 0.0892, 0.2512, 0.7277], ["Hf", 0.6753, 0.3106, 0.3497], ["O", 0.9325, 0.2535, 0.1709], ["O", 0.1752, 0.8926, 0.4066]]}, "structure_after_r2scan": {"lattice_angstrom": [[11.322, 0.289, 0.146], [0.289, 11.344, -0.149], [0.146, -0.149, 11.147]], "sites_fractional": [["O", 0.1257, 0.21, 0.3024], ["O", 0.9007, 0.5074, 0.6116], ["O", 0.4259, 0.8573, 0.0335], ["O", 0.1535, 0.8992, 0.6801], ["O", 0.1953, 0.0189, 0.109], ["O", 0.6221, 0.7517, 0.446], ["Sc", 0.7248, 0.0805, 0.5389], ["Sc", 0.5429, 0.8403, 0.5906], ["Hf", 0.1259, 0.0834, 0.7225], ["O", 0.9721, 0.281, 0.5152], ["Hf", 0.0324, 0.8997, 0.5294], ["O", 0.6376, 0.7536, 0.0369], ["O", 0.0807, 0.8075, 0.2102], ["Hf", 0.4726, 0.2781, 0.5444], ["Hf", 0.8453, 0.0832, 0.8605], ["O", 0.1106, 0.0743, 0.5319], ["Hf", 0.3714, 0.4541, 0.9296], ["O", 0.6306, 0.0305, 0.0974], ["O", 0.8041, 0.6627, 0.3179], ["O", 0.3214, 0.0361, 0.3122], ["Hf", 0.2318, 0.8935, 0.2358], ["Hf", 0.7745, 0.8266, 0.4027], ["Hf", 0.7328, 0.6521, 0.1583], ["O", 0.3947, 0.88, 0.5217], ["O", 0.6856, 0.2604, 0.1726], ["O", 0.9409, 0.9903, 0.9942], ["Hf", 0.9558, 0.8509, 0.1042], ["O", 0.3819, 0.4955, 0.7532], ["O", 0.5319, 0.8989, 0.7846], ["O", 0.9867, 0.4215, 0.0385], ["Hf", 0.0366, 0.5856, 0.9793], ["O", 0.4999, 0.2408, 0.7221], ["O", 0.1558, 0.0961, 0.8982], ["O", 0.1117, 0.5616, 0.1589], ["Sc", 0.7627, 0.0429, 0.2323], ["O", 0.296, 0.2845, 0.9008], ["Hf", 0.0918, 0.7668, 0.7735], ["O", 0.3287, 0.1953, 0.4848], ["O", 0.4941, 0.2735, 0.3483], ["Hf", 0.8278, 0.5265, 0.7669], ["O", 0.8046, 0.1789, 0.3624], ["O", 0.2474, 0.3923, 0.2722], ["O", 0.9499, 0.7847, 0.4232], ["Hf", 0.1077, 0.3265, 0.9006], ["Hf", 0.8003, 0.8081, 0.7443], ["Hf", 0.6517, 0.2998, 0.8038], ["Hf", 0.295, 0.1362, 0.9995], ["O", 0.482, 0.6656, 0.6052], ["O", 0.6592, 0.4512, 0.7188], ["O", 0.7393, 0.8787, 0.5938], ["Hf", 0.4621, 0.6889, 0.086], ["O", 0.6463, 0.2477, 0.5208], ["Hf", 0.5759, 0.9101, 0.9687], ["Hf", 0.0442, 0.3976, 0.6186], ["O", 0.3948, 0.1985, 0.1371], ["O", 0.1965, 0.6526, 0.6976], ["O", 0.3703, 0.5919, 0.4068], ["O", 0.1432, 0.6286, 0.385], ["O", 0.5521, 0.0412, 0.5871], ["O", 0.7518, 0.4894, 0.1043], ["O", 0.9598, 0.7931, 0.6589], ["O", 0.6676, 0.4735, 0.3851], ["Hf", 0.5455, 0.5978, 0.422], ["Hf", 0.5631, 0.1981, 0.0636], ["O", 0.4837, 0.6025, 0.9231], ["O", 0.7178, 0.1989, 0.953], ["O", 0.1542, 0.253, 0.07], ["O", 0.4683, 0.4461, 0.5372], ["O", 0.5286, 0.3378, 0.9488], ["O", 0.7947, 0.3896, 0.8767], ["Hf", 0.2673, 0.5734, 0.2635], ["Sc", 0.5405, 0.5853, 0.7506], ["O", 0.9148, 0.6726, 0.8426], ["O", 0.8025, 0.8612, 0.2071], ["O", 0.2007, 0.4373, 0.5599], ["O", 0.9564, 0.0267, 0.2214], ["O", 0.3671, 0.5341, 0.1004], ["O", 0.7022, 0.6723, 0.7477], ["Hf", 0.9818, 0.1537, 0.399], ["O", 0.5615, 0.6418, 0.2323], ["O", 0.9523, 0.2122, 0.9408], ["Hf", 0.9946, 0.64, 0.3012], ["O", 0.3076, 0.0678, 0.6834], ["Hf", 0.2905, 0.0121, 0.4912], ["O", 0.9017, 0.0124, 0.4835], ["O", 0.9133, 0.6741, 0.1019], ["O", 0.3233, 0.7413, 0.2095], ["O", 0.6887, 0.9861, 0.3782], ["O", 0.7412, 0.1524, 0.7256], ["Hf", 0.3153, 0.5564, 0.5909], ["Hf", 0.0341, 0.1167, 0.086], ["Hf", 0.3155, 0.2253, 0.3066], ["Hf", 0.0729, 0.376, 0.2083], ["O", 0.7529, 0.9291, 0.8724], ["Hf", 0.8234, 0.335, 0.0484], ["O", 0.4696, 0.0864, 0.932], ["O", 0.9599, 0.0281, 0.7349], ["O", 0.0869, 0.7591, 0.9573], ["O", 0.0089, 0.4603, 0.81], ["O", 0.1905, 0.488, 0.9361], ["O", 0.9713, 0.4683, 0.3206], ["Hf", 0.4679, 0.0658, 0.7409], ["O", 0.1022, 0.2622, 0.7275], ["Hf", 0.6696, 0.3076, 0.3531], ["O", 0.9357, 0.2552, 0.1748], ["O", 0.1752, 0.894, 0.4093]]}, "run_times": ["r²SCAN and HSE06 on the channel's crystal in our DFT code (8 atoms): 41 s on 16 vCPUs (AMD EPYC).", "melt, quench and vibrations of the glass with PET-MAD, 6 runs (106 atoms): 2,211 to 2,326 s each on 4 vCPUs (AMD EPYC).", "r²SCAN relaxation of the glass in our DFT code, 6 runs (106 atoms): 157 to 809 s each on 16 vCPUs (AMD EPYC, Intel Xeon).", "levels of the glass in our DFT code, once with HSE06 and twice with dielectric-dependent PBE0, 6 runs (106 atoms): 526 to 819 s each on 16 vCPUs (AMD EPYC, Intel Xeon).", "melt and quench of the insulator on the channel with PET-MAD, 10 runs (227 atoms): 1,003 to 1,336 s each on 16 vCPUs (AMD EPYC).", "r²SCAN relaxation of the stack in our DFT code, 10 runs (227 atoms): 254 to 584 s each on 16 vCPUs (Intel Xeon)."]}